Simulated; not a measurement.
{"formula": "Zr2AgGa", "space_group": "Fm-3m", "property": "relaxed structure and formation energy", "method": {"name": "r²SCAN", "program": "dft", "known_error": "On alloys and other crystals with few anions or none in our tests, it missed measured formation enthalpies by 0.05 eV per atom and volumes by 1.5% on average. Its competing phases and elements may have used any of our builds. Put on one zero, their energies agreed within 0.13 meV per atom in nine of ten, but about one magnetic run in fifty ended in another state."}, "notes": ["A learned potential took the relaxation's first steps, and DFT finished it. No distortion of lower symmetry was looked for, except any that an order of spins or orbitals brings, so the crystal may be unstable against one.", "The hull is built from a list of measured and predicted phases of these elements, in the same method. Most of those were relaxed by a learned potential and then loosely by DFT, which in a few left the potential's cell as it was.", "In our tests the cohesive energies of 22 transition metals missed by 0.4 eV per atom on average, and a compound carries its elements' errors in proportion.", "The formation energy is relative to ω-Zr (lower in r²SCAN than its usual form), fcc Ag and α-Ga.", "Our list of phases has no other structure of this formula, so none was compared."], "caution": "Some of these results are doubtful; see the notes after them.", "values": {"formation_energy_eV_per_atom": -0.312, "energy_above_hull_meV_per_atom": 112, "cohesive_energy_eV_per_atom": 4.58, "band_gap_eV": 0.0, "states_at_fermi_level_per_eV_per_atom": 0.24, "unenhanced_sommerfeld_coefficient_mJ_per_K2_per_mol_of_atoms": 0.57, "density_g_per_cm3": 7.69, "volume_Å3_per_atom": 19.44, "magnetic_order": "none", "dimensions_of_bonding": 3, "is_polar": false, "nearest_neighbours_Å": {"Zr–Ag": 2.93, "Zr–Ga": 2.93}, "neighbours": {"Zr": "4 Ag at 2.93 Å, 4 Ga at 2.93 Å and 6 Zr at 3.39 Å", "Ag": "8 Zr at 2.93 Å and 6 Ga at 3.39 Å", "Ga": "8 Zr at 2.93 Å and 6 Ag at 3.39 Å"}, "lowest_mixture_of_other_formulas": [{"formula": "ZrAg", "space_group": "P4/nmm", "share_of_atoms": 0.5, "formation_energy_eV_per_atom": -0.123, "structure_is_from": "the Materials Project"}, {"formula": "ZrGa", "space_group": "I4_1/amd", "share_of_atoms": 0.5, "formation_energy_eV_per_atom": -0.724, "structure_is_from": "the Materials Project"}], "energy_above_that_mixture_meV_per_atom": 112}, "structure": {"cell": {"a": 6.776}, "sites": [["Zr", "8c", 0.25, 0.25, 0.25], ["Ag", "4a", 0, 0, 0], ["Ga", "4b", 0.5, 0.5, 0.5]], "relaxed_in": "r²SCAN", "before_relaxation": {"source": "a calculated one from the Alexandria database", "space_group": "Fm-3m", "cell": {"a": 6.814}, "sites": [["Zr", "8c", 0.25, 0.25, 0.25], ["Ag", "4a", 0, 0, 0], ["Ga", "4b", 0.5, 0.5, 0.5]]}}, "notes_on_the_results": {"notes": ["The states at the Fermi level are averaged over about 0.1 eV. Its bands overlap so little that this average may be what gives it most of them, so they and the Sommerfeld coefficient are only rough.", "No lower state came from starting with parallel or opposed spins.", "It has no gap, as the valence and conduction bands overlap, by at least 0.11 eV."]}, "run_times": {"relaxation_and_ground_state": ["The learned potential PET-MAD, first guess at the structure, which DFT may not use (4 atoms): 16 s on 4 vCPUs (AMD EPYC).", "r²SCAN single point, 11 runs: from 5 s (4 atoms, 5×5×5 k-mesh, spin-polarised) to 18 s (8 atoms, 256 k-points, spin-polarised, light settings) on 4 vCPUs (Intel Xeon), summing to 1.9 min.", "r²SCAN relaxation, 3 runs (4 atoms, 4 steps): from 7 s (6×6×6 k-mesh) to 18 s (14×14×14 k-mesh) on 4 vCPUs (Intel Xeon), summing to 33 s.", "r²SCAN single point with band energies, 4 runs (4 atoms, 8×8×8 k-mesh): from 4 s (bands at 6 k-points) to 9 s (bands at 299 k-points) on 4 vCPUs (Intel Xeon), summing to 25 s.", "Together these used 13 vCPU-minutes."]}}